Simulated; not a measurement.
{"formula": "KLiMn2Si4O12", "space_group": "C2/m", "property": "magnetocrystalline anisotropy and orbital moments", "method": {"name": "r²SCAN with spin–orbit coupling, in the projected form, by second variation", "program": "dft", "known_error": "Our tests hardly cover such a crystal, and so don't give its error. r²SCAN has no unique form for spins that can tilt. On 60 random magnets with small cells, in the DFT code but with older PAW data and coarser k-meshes, the spin–orbit part in its multicollinear form, which we trust less, differed from the projected form's by a median of 21%, and had the other sign for 6. In the projected form, second variation came within 10% of self-consistent runs for 56 of the 58 of those that had both."}, "notes": ["None of the insulators with first-row d³ or high-spin d⁵ ions that we set against measurement had a measured anisotropy over 0.3 meV per magnetic atom. Where the calculated one was larger, PBE and r²SCAN have differed by as much as a factor of two or three.", "The anisotropy is for 0 K, and includes the dipolar energy. We haven't tested the orbital moments against measurements.", "An element's sites are numbered as they come in the structure.", "The remaining notes are on the crystal's structure and ground state.", "In our tests on oxides, the gap in r²SCAN with a U missed measured ones by 0.5 eV on average, and was about as often too wide as too narrow.", "r²SCAN+U can choose the wrong magnetic order, or give one to a crystal that really has none."], "caution": "Some of these results are doubtful; see the notes after them.", "structure": {"cell": {"a": 5.296, "b": 8.93, "c": 10.081, "beta": 97.83}, "sites": [["K", "2a", 0, 0, 0], ["Li", "2d", 0, 0.5, 0.5], ["Mn", "4h", 0, 0.1528, 0.5], ["Si", "8j", 0.0621, 0.3296, 0.2268], ["O", "4i", 0.1098, 0, 0.3969], ["O", "4i", 0.4528, 0, 0.8318], ["O", "8j", 0.106, 0.3212, 0.386], ["O", "8j", 0.2043, 0.2495, 0.8395]], "relaxed_in": "r²SCAN+U (U = 1.7 eV on Mn)", "starting_structure": "a measured one from the Crystallography Open Database"}, "values": {"anisotropy_constant_MJ_per_m3": 0.87, "anisotropy_energy_meV_per_magnetic_atom": 0.64, "easy_axis": "[301]", "hard_axis": "b", "direction_is_clear_of_the_known_error": null, "orbital_moments_μB": {"spins along [301]": {"Mn": -0.019}, "spins along [1 0 −0.96]": {"Mn": -0.001}}}, "ground_state": {"method": "r²SCAN+U", "program": "dft", "energy_above_hull_meV_per_atom": 0, "magnetic_order": "antiferromagnetic"}, "notes_on_the_results": {"notes": ["In the calculated order, spins are opposed in all of the Mn–Mn pairs at 2.73 Å and in all at 3.17 Å. The real crystal's pattern can be another.", "These values may be far off, even in sign, since it is an insulator whose Mn has 4 of one spin's d orbitals, and none of the other's, over 80% full.", "Spin–orbit coupling is added to the collinear state by second variation. In r²SCAN the spin moments within atomic spheres are Mn ±3.18, O3 ±0.03 μB. This calculation leaves out the U, so its moments and gap differ from the ground state's. Without spin–orbit coupling, and on a rough k-mesh, the gap is about 2.3 eV.", "The easiest direction comes out as [301]. Spins along [1 0 −0.96] cost 0.64 meV per magnetic atom more, and along b, the hardest, 0.67. The barrier between the first two is K = 0.87 MJ/m³.", "In meV per magnetic atom, the energy along [1 0 −0.96] less that along [301] is made of +0.65 from spin–orbit coupling in second variation and −0.01 from the dipolar fields between the atoms (without a sample's shape). Half the change in each element's spin–orbit energy is K +0.00, Li +0.00, Mn +0.67, Si +0.00, O −0.02. That splits what two elements cause together equally between them, and would add up to the first part if second order were exact.", "Orbital moments are means over a site's atoms, projected on orthogonalised (Löwdin) atomic orbitals, in second variation, and positive where parallel to the atom's spin.", "The dipolar part is summed over the spin density of the run without spin–orbit coupling. It leaves out each atom's field on itself, taking an atom to be all the points that lie nearest to it. With touching spheres as the atoms, it would be +0.01 meV per magnetic atom, in place of −0.01.", "In its projected form, r²SCAN sees the spin density only along the direction that is being tested, so a tilt of the spins away from that direction has no exchange field.", "The finest k-mesh has 360 points, with a smearing of 0.05 eV. The directions are compared by their free energies at that smearing. The PAW data and the cutoff, of 594 eV, are the defaults of the DFT code."]}, "run_times": {"this_property": ["r²SCAN single point (20 atoms, 45 k-points, spin-polarised): 32 s on 4 vCPUs (Intel Xeon).", "NumPy and SciPy, dipolar sum over the spin density: 17 s on 4 vCPUs (Intel Xeon).", "r²SCAN single point with force-theorem magnetic anisotropy, continued from the converged state (20 atoms, 45 k-points, 360-point k-mesh for the non-self-consistent bands, spin-polarised): 4.2 min on 4 vCPUs (Intel Xeon).", "Together these used 20 vCPU-minutes."]}}